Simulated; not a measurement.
{"formula": "YRuCuSi2", "space_group": "I-4m2", "property": "relaxed structure and formation energy", "method": {"name": "r²SCAN", "program": "dft", "known_error": "On alloys and other crystals with few anions or none in our tests, it missed measured formation enthalpies by 0.05 eV per atom and volumes by 1.5% on average. Its competing phases and elements may have used any of our builds. Put on one zero, their energies agreed within 0.13 meV per atom in nine of ten, but about one magnetic run in fifty ended in another state."}, "notes": ["A learned potential took the relaxation's first steps, and DFT finished it. No distortion of lower symmetry was looked for, except any that an order of spins or orbitals brings, so the crystal may be unstable against one.", "The hull is built from a list of measured and predicted phases of these elements, in the same method. Most of those were relaxed by a learned potential and then loosely by DFT, which in a few left the potential's cell as it was.", "In our tests the cohesive energies of 22 transition metals missed by 0.4 eV per atom on average, and a compound carries its elements' errors in proportion.", "The states at the Fermi level are averaged over about 0.1 eV.", "The formation energy is relative to hcp Y (ferromagnetic in r²SCAN, unlike the real metal; the moments lower that metal by about 40 meV per Y atom), hcp Ru, fcc Cu and diamond Si.", "Our list of phases has no other structure of this formula, so none was compared."], "structure": {"cell": {"a": 3.988, "c": 10.031}, "sites": [["Y", "2a", 0, 0, 0], ["Ru", "2c", 0, 0.5, 0.25], ["Cu", "2d", 0, 0.5, 0.75], ["Si", "4e", 0, 0, 0.3798]], "relaxed_in": "r²SCAN", "before_relaxation": {"source": "a calculated one from the Open Quantum Materials Database", "space_group": "I-4m2", "cell": {"a": 3.999, "c": 10.073}, "sites": [["Y", "2a", 0, 0, 0], ["Ru", "2c", 0, 0.5, 0.25], ["Cu", "2d", 0, 0.5, 0.75], ["Si", "4e", 0, 0, 0.3807]]}}, "values": {"formation_energy_eV_per_atom": -0.717, "energy_above_hull_meV_per_atom": 84, "cohesive_energy_eV_per_atom": 5.45, "band_gap_eV": 0.0, "states_at_fermi_level_per_eV_per_atom": 0.44, "unenhanced_sommerfeld_coefficient_mJ_per_K2_per_mol_of_atoms": 1.03, "density_g_per_cm3": 6.45, "volume_Å3_per_atom": 15.95, "magnetic_order": "none", "dimensions_of_bonding": 3, "is_polar": false, "nearest_neighbours_Å": {"Cu–Si": 2.38, "Ru–Si": 2.38, "Y–Si": 3.07}, "neighbours": {"Y": "8 Si at 3.07 Å, 4 Ru at 3.20 Å and 4 Cu at 3.20 Å", "Ru": "4 Si at 2.38 Å, 4 Cu at 2.82 Å and 4 Y at 3.20 Å", "Cu": "4 Si at 2.38 Å, 4 Ru at 2.82 Å and 4 Y at 3.20 Å", "Si": "2 Ru at 2.38 Å, 2 Cu at 2.38 Å, 1 Si at 2.41 Å and 4 Y at 3.07 Å"}, "shortest_distances_of_other_pairs_Å": {"Y–Y": 3.99, "Ru–Ru": 3.99, "Cu–Cu": 3.99}, "lowest_mixture_of_other_formulas": [{"formula": "YCu2Si2", "space_group": "I4/mmm", "share_of_atoms": 0.5, "formation_energy_eV_per_atom": -0.632, "structure_is_from": "the Materials Project"}, {"formula": "YRu2Si2", "space_group": "I4/mmm", "share_of_atoms": 0.5, "formation_energy_eV_per_atom": -0.97, "structure_is_from": "the Materials Project"}], "energy_above_that_mixture_meV_per_atom": 84}, "notes_on_the_results": {"notes": ["No lower state came from starting with parallel or opposed spins."]}, "run_times": {"relaxation_and_ground_state": ["The learned potential PET-MAD, first guess at the structure, which DFT may not use (5 atoms): 10 s on 4 vCPUs (AMD EPYC).", "r²SCAN single point, 10 runs: from 6 s (5 atoms, 400 k-points, light settings) to 30 s (10 atoms, 200 k-points, spin-polarised, light settings) on 4 vCPUs, summing to 1.9 min.", "r²SCAN single point (10 atoms, 288 k-points, spin-polarised, light settings): 14 s on 16 vCPUs (AMD EPYC).", "r²SCAN relaxation (5 atoms, 512 k-points, 5 steps): 12 s on 4 vCPUs (AMD EPYC).", "r²SCAN single point with band energies (5 atoms, 576 k-points, bands at 284 k-points): 40 s on 4 vCPUs (AMD EPYC).", "Together these used 15 vCPU-minutes."]}}